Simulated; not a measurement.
{"formula": "SnTaS2", "space_group": "P6_3/mmc", "property": "surface energy and work function", "of": {"face": "(1 0 -1 1)", "termination": "half a plane of Sn, with S at 0.46 Å beneath it as cut"}, "method": {"name": "r²SCAN on a slab", "program": "dft", "known_error": "In our r²SCAN tests, work functions were 0.2 eV too low on average and up to 0.7 (37 faces of 16 crystals), and five elements' mean surface energies within 21% of measurement; compounds' are untested."}, "notes": ["The surface stress is rough: in our test on one face of a metal, it went from 0.8 to 1.9 N/m with the mesh and the thickness.", "The cut leaves half of one plane on each side, and a face that ends in a whole plane can have very different values.", "The cut breaks 6.8 Sn–Sn (3.33 Å), 6.8 Ta–S (2.47 Å), 6.8 Ta–Ta (3.33 Å) and 1.7 Sn–S (2.83 Å) bonds per nm², for the two new faces together.", "The slab is bare and stoichiometric. A learned potential (PET-OMat) chose its cut and starting positions, from which r²SCAN relaxed it, with its middle held. A reconstruction may have been missed, and no other thickness was tried.", "The values leave out spin–orbit coupling."], "caution": "Some of these results are doubtful; see the notes after them.", "values": {"surface_energy_J_per_m2": 1.07, "work_function_eV": 4.53, "tensile_surface_stress_averaged_over_directions_N_per_m": 0.0, "outer_atoms_move_out_from_slab_middle_A": {"Sn": -0.38}}, "structure": {"cell": {"a": 3.328, "c": 17.516}, "sites": [["Sn", "2a", 0, 0, 0], ["Ta", "2c", "1/3", "2/3", 0.25], ["S", "4e", 0, 0, 0.1615]], "relaxed_in": "r²SCAN", "starting_structure": "a measured one from the Crystallography Open Database", "slab": {"atoms": 64, "thickness_A": 11.4, "surface_cell": {"a": 3.33, "b": 35.5, "gamma": 90.0}}}, "ground_state": {"method": "r²SCAN", "program": "dft", "energy_above_hull_meV_per_atom": 2, "magnetic_order": "none"}, "notes_on_the_results": {"notes": ["The final run, on a finer mesh than the relaxation's, leaves forces of up to 0.09 eV/Å, so the moves are rough.", "Another cut of this face gives 1.07 J/m², as the mean of its two sides.", "Another cut of this face gives 0.92 J/m², as the mean of its two sides.", "The remaining notes are on the crystal's structure and ground state.", "Spin–orbit coupling takes the ground state's density of states at the Fermi level from 0.25 to 0.31 per eV per atom."]}, "run_times": {"this_property": ["The learned potential PET-OMat, first guess at the structure, which DFT may not use (8 atoms): 6 s on 4 vCPUs (Intel Xeon).", "The learned potential PET-OMat, screening and relaxations of candidate slabs, 3 runs (at most 112 atoms): from 66 s (1 face) to 6.0 min (13 faces) on 16 vCPUs (AMD EPYC), summing to 8.7 min.", "r²SCAN relaxation in a fixed cell (8 atoms, 121 k-points, cell with vacuum, 4 steps): 16 s on 4 vCPUs (AMD EPYC).", "r²SCAN relaxation in a fixed cell, 4 runs (cell with vacuum): from 46 s (32 atoms, 33 k-points, 6 steps) to 9.1 min (64 atoms, 18 k-points, 18 steps) on 16 vCPUs (AMD EPYC), summing to 14 min.", "r²SCAN single point, 4 runs (8 atoms): from 20 s (1,156 k-points) to 1.9 min (1,564 k-points) on 4 vCPUs (AMD EPYC), summing to 4.4 min.", "r²SCAN single point, 6 runs: from 46 s (16 atoms, 828 k-points) to 3.9 min (64 atoms, 36 k-points, cell with vacuum) on 16 vCPUs (AMD EPYC), summing to 11 min.", "Together these used 9.2 vCPU-hours.", "These runs were for 5 cuts of its faces together."]}}